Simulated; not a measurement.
{"formula": "Hf4PdAu", "space_group": "P4/mmm", "property": "Bader charges", "method": {"name": "r²SCAN, with Bader's analysis of the density", "program": "our DFT code", "known_error": "In our tests on over 100 crystals, our DFT code's and VASP's mean charges of an element differed by 0.01 e in the median, and by about 0.3 e at most, in perchlorates, where our DFT code's match a calculation with all the electrons."}, "notes": ["A Bader charge is not an oxidation state: in a salt it's usually smaller, and in an alloy it also counts how the atoms share the space.", "Our own script averages the atoms' charges, and gives any maximum of the density on a bond between two like atoms of a non-metal or metalloid to those atoms.", "Electrons between the atoms, as in an electride, count as an atom's unless the density has a maximum there.", "The values leave out spin–orbit coupling."], "caution": "Some of these results are doubtful; see the notes after them.", "structure": {"cell": {"a": 3.247, "c": 11.259}, "sites": [["Hf", "2g", 0, 0, 0.3338], ["Hf", "2h", 0.5, 0.5, 0.1538], ["Pd", "1a", 0, 0, 0], ["Au", "1d", 0.5, 0.5, 0.5]], "relaxed_in": "r²SCAN", "starting_structure": "a calculated one from the Alexandria database"}, "values": {"mean_charges_e": {"Hf": null, "Pd": -1.53, "Au": -1.5}, "mean_basin_volumes_Å3": {"Hf": 17.3, "Pd": 22.4, "Au": 24.6}, "electrons_outside_the_atoms_per_formula_unit": null}, "ground_state": {"method": "r²SCAN", "program": "our DFT code", "energy_above_hull_meV_per_atom": 2, "magnetic_order": "none"}, "notes_on_the_results": {"notes": ["The density has maxima away from the nuclei, whose 0.54 electrons per formula unit belong to no atom.", "Some are so faint that a small change of the density could remove them. Hf has +0.89 e with them and about +0.76 without, so its charge is not settled.", "The basins leave out 2% of the cell, where the density is under 0.001 electrons per bohr³ or belongs to no atom."]}, "run_times": {"this_property": ["Our DFT code, r²SCAN single point with Bader charges (6 atoms, 726 k-points): 43 s on 4 vCPUs (AMD EPYC)."]}}